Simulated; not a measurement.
{"reaction": "AsI3 + H2O → AsI2(OH) + HI", "what": "Exchange of I in arsenic triiodide with H2O, in the gas", "ligands": {"OH": "hydroxo"}, "about": "Each species is calculated as one uncharged molecule in vacuum, in its lowest form found, whatever its form in a real solid, liquid or vapour. Molecules are chosen to fill series, and some have never been made.", "series": ["Exchange of I in MI3 with H2O, in the gas", "Exchange of X in AsX3 with H2O, in the gas"], "method": {"program": "The DFT code, in Gaussian basis sets, with all electrons and scalar relativity (X2C).", "structures": "Shapes, conformers and spins were searched with the learned potential OrbMol-v2. The lowest few of each spin were then relaxed in PBE0-D3(BJ), which also gave the harmonic vibrations. That used x2c-TZVPPall on C and H, and the energies' basis on other atoms.", "energies": "Single points on those structures, each with a search for lower electronic states, in x2c-TZVPPall (quadruple zeta from K on) with added diffuse functions, and with no counterpoise correction. Open shells are unrestricted, and so is a singlet where that lowers it. Each species has the spin that is lowest in ωB97M-V, which is the main method. ωB97M(2) is a double hybrid.", "CCSD(T)": "On restricted Hartree–Fock orbitals, in x2c-TZVPPall, plus MP2's change on going to x2c-QZVPPall with added diffuse functions. Hf to Hg instead have cc-pwCVTZ-PP and cc-pwCVQZ-PP, with core potentials. The valence is correlated, with any shells just under it, and the rest is frozen. It isn't extrapolated to a complete basis.", "thermal_terms": "An ideal gas at 1 bar, of rigid rotors with PBE0-D3(BJ)'s unscaled harmonic vibrations. The entropy of modes under about 100 cm⁻¹ is damped by Grimme's formula. Only one conformer counts, so entropies and free energies of floppy molecules are rough. All the methods share these terms, and the spin–orbit shift.", "charges_and_bond_orders": "Intrinsic charges and spin populations come from the DFT code's own form of intrinsic atomic orbitals, and bond orders are Wiberg–Mayer indices in similar orbitals.", "spin_orbit_coupling": "Its shift is that of self-consistent two-component PBE0, in a triple-zeta basis with spin–orbit core potentials on heavy atoms. A light degenerate radical has its first-order lowering instead, and a free F, Cl or Br atom has its hydride's shift plus that lowering (an atom's from the DFT code's built-in PBE atom)."}, "check_against_measurements": "This reaction counts as unchecked, as the check had too few cases like it. On 30 measured exchange enthalpies (nearly all the mean, per ligand, of replacing all of a centre's halides, methyls or hydrides with HF or water), ωB97M-V is off by a mean of 5 kJ/mol (11%), and passes the marks that were set beforehand.", "check_of_the_search": "Of 139 random reactions that were searched again, with 2.5 times the effort and other random starts, 0 of 263 species and 2 of 32 saddles came out over 4 kJ/mol lower. The largest fall in a barrier was 41 kJ/mol (13%). The reaction enthalpies moved by a mean of 0.1 kJ/mol (0.04%). That leaves out 1 whose repeat hadn't ended.", "products_less_reactants": {"enthalpy_at_298_K_kJ_per_mol": {"ωB97M-V": 42.6, "PBE0-D3(BJ)": 56.3, "r²SCAN-D4": 47.0, "ωB97M(2)": 46.8, "CCSD(T)": 52.2}, "agreement": "The 5 values agree on its sign. They span 14 kJ/mol, or 32% of ωB97M-V's.", "its_parts_kJ_per_mol": {"ωB97M-V electronic energy": 50.6, "spin–orbit shift": 2.3, "PBE0-D3(BJ) zero-point energy": -8.5, "heating to 298 K": -1.8}, "PBE0-D3(BJ)_entropy_at_298_K_J_per_mol_K": 9, "ωB97M-V_Gibbs_energy_at_1_bar_kJ_per_mol": {"298 K": 40, "500 K": 37, "700 K": 33}, "D3(BJ)_dispersion's_part_of_PBE0's_value_kJ_per_mol": 4.9}, "barrier": {"path": "One step, in the reactant's spin, in which one molecule of the co-reactant binds to the centre, and passes a hydrogen to the leaving ligand's donor atom. No other mechanism was searched, and one may be faster. Any complex of the two reactants isn't calculated here. Where a Lewis acid meets a base such as NH3 or H2O, the barrier from their complex can be higher by 100 kJ/mol or more.", "search": "It's the lowest found in 16 tries with the learned potential OrbMol-v2, refined in PBE0-D3(BJ). It was followed downhill to both sides in PBE0-D3(BJ) too.", "check_against_measurements": "This kind of step is unchecked, as the check had no such case. A check on 9 measured activation energies (of β-hydride elimination from alkyls of B, Al and Ga, and of the decay of SiH4, Si2H6 and GeH4) missed its marks, as only 5 gave a saddle in PBE0. With ωB97M-V added for such saddles, 9 of the same cases give one, and ωB97M-V is off by a mean of 10 kJ/mol (6.3%), and most on Si2H6, whose saddle lies under its products. Its changes between like molecules are 83% off, and too few are clear for a verdict.", "from_the_separate_reactants_to_the_saddle_without_tunnelling": {"enthalpy_at_298_K_kJ_per_mol": {"ωB97M-V": 72.9, "PBE0-D3(BJ)": 68.5, "r²SCAN-D4": 59.1, "ωB97M(2)": 75.2, "CCSD(T)": 81.3}, "agreement": "The 5 values agree on its sign. They span 22 kJ/mol, or 30% of ωB97M-V's.", "its_parts_kJ_per_mol": {"ωB97M-V electronic energy": 82.8, "spin–orbit shift": 2.3, "PBE0-D3(BJ) zero-point energy": -7.2, "heating to 298 K": -5.0}, "PBE0-D3(BJ)_entropy_at_298_K_J_per_mol_K": -139, "ωB97M-V_Gibbs_energy_at_1_bar_kJ_per_mol": {"298 K": 114, "500 K": 143, "700 K": 172}, "D3(BJ)_dispersion's_part_of_PBE0's_value_kJ_per_mol": -7.0}, "saddle_in_PBE0-D3(BJ)": {"imaginary_wavenumber_cm⁻¹": 734, "breaking": [{"bond": "O–H", "length_Å": 1.254, "order": 0.36}, {"bond": "As–I", "length_Å": 3.34, "order": 0.16}], "forming": [{"bond": "I–H", "length_Å": 1.853, "order": 0.57}, {"bond": "As–O", "length_Å": 1.887, "order": 0.66}], "moving_hydrogen's_intrinsic_charge_e": 0.22, "centre's_intrinsic_charge_e": 0.64, "atoms_Å": "As 0.000 0.000 0.000; I 0.726 -2.212 -1.094; I -0.387 3.311 0.202; I 1.298 -0.120 2.182; O 1.238 1.033 -0.981; H 0.810 2.151 -0.608; H 2.155 0.854 -0.734"}}, "rates": {"method": "Transition-state theory for this one path, with no tunnelling or recrossing, for a free precursor molecule in 100 Pa of the co-reactant. It's capped where the step or its reverse would outrun the collisions of hard spheres 5 Å across. Where the two bind by over about 90 kJ/mol, most of the precursor can be held as their complex, and reacts more slowly than this. It's the forward rate alone, in the high-pressure limit, so a small molecule at a reactor's pressure can be far slower, and a surface far faster. The rates aren't checked against measurements, and an error of 10 kJ/mol changes one 8-fold at 300 °C. The methods share their entropies, whose error can be tenfold too, and isn't in the spread.", "200 °C": {"log10_of_the_rate_per_s": {"ωB97M-V": -5.4, "PBE0-D3(BJ)": -4.9, "r²SCAN-D4": -3.9, "ωB97M(2)": -5.7, "CCSD(T)": -6.3}, "spread_across_methods_in_powers_of_ten": 2.4, "in_ωB97M-V": {"set_by": "the saddle", "ΔH_kJ_per_mol": 73, "log10_of_the_prefactor_of_exp(−ΔH/RT)_per_s": 2.7}}, "300 °C": {"log10_of_the_rate_per_s": {"ωB97M-V": -4.0, "PBE0-D3(BJ)": -3.6, "r²SCAN-D4": -2.7, "ωB97M(2)": -4.2, "CCSD(T)": -4.7}, "spread_across_methods_in_powers_of_ten": 2.0, "in_ωB97M-V": {"set_by": "the saddle", "ΔH_kJ_per_mol": 74, "log10_of_the_prefactor_of_exp(−ΔH/RT)_per_s": 2.8}}, "400 °C": {"log10_of_the_rate_per_s": {"ωB97M-V": -2.9, "PBE0-D3(BJ)": -2.6, "r²SCAN-D4": -1.8, "ωB97M(2)": -3.1, "CCSD(T)": -3.6}, "spread_across_methods_in_powers_of_ten": 1.7, "in_ωB97M-V": {"set_by": "the saddle", "ΔH_kJ_per_mol": 75, "log10_of_the_prefactor_of_exp(−ΔH/RT)_per_s": 2.9}}}, "species": [{"species": "AsI3", "name": "arsenic triiodide", "formula": "AsI3", "spin": "singlet", "starts_relaxed": {"by the learned potential": 16, "by DFT, until clearly higher": 3}, "in_PBE0-D3(BJ)": {"bonds_to_the_centre": [{"ligand": "I", "count": 3, "distances_Å": {"As–I": 2.552}, "bond_order": 0.99, "relaxed_force_constant_N_per_m": 147, "ligand's_intrinsic_charge_e": -0.1}], "angles_degrees": {"I–As–I": [101, 102]}, "centre's_charge_e": {"intrinsic": 0.32, "Bader": 0.61}, "dipole_moment_D": 0.71, "highest_filled_level_eV": -7.53, "orbital_gap_eV": 4.5, "zero_point_energy_kJ_per_mol": 5.5, "entropy_at_298_K_J_per_mol_K": 380, "strongest_harmonic_infrared_bands_[cm⁻¹,km/mol]": [[236, 77]], "atoms_Å": "As 0.000 0.000 0.000; I 2.029 -1.371 -0.718; I 1.026 2.323 0.260; I -0.261 -0.712 2.437"}}, {"species": "H2O", "name": "water", "formula": "H2O", "smiles": "O", "spin": "singlet"}, {"species": "AsI2(OH)", "name": "hydroxydiiodoarsine", "formula": "HAsI2O", "spin": "singlet", "starts_relaxed": {"by the learned potential": 24, "by DFT, until clearly higher": 3}, "in_PBE0-D3(BJ)": {"bonds_to_the_centre": [{"ligand": "I", "count": 2, "distances_Å": {"As–I": 2.568}, "bond_order": 0.96, "relaxed_force_constant_N_per_m": 144, "ligand's_intrinsic_charge_e": -0.16}, {"ligand": "OH", "count": 1, "distances_Å": {"As–O": 1.762}, "bond_order": 0.88, "relaxed_force_constant_N_per_m": 370, "ligand's_intrinsic_charge_e": -0.37}], "angles_degrees": {"I–As–I": [100], "I–As–O": [101]}, "centre's_charge_e": {"intrinsic": 0.69, "Bader": 1.09}, "dipole_moment_D": 0.35, "highest_filled_level_eV": -7.56, "orbital_gap_eV": 5.06, "zero_point_energy_kJ_per_mol": 39.8, "entropy_at_298_K_J_per_mol_K": 370, "strongest_harmonic_infrared_bands_[cm⁻¹,km/mol]": [[139, 25], [285, 168], [689, 118], [958, 93], [3848, 72]], "atoms_Å": "As 0.000 0.000 0.000; I 0.081 1.554 2.042; I 2.511 -0.229 -0.487; O -0.469 1.143 -1.257; H 0.081 1.932 -1.288"}}, {"species": "HI", "name": "hydrogen iodide", "formula": "HI", "smiles": "I", "spin": "singlet"}], "run_times": ["search over shapes, conformers and spins, with the learned potential OrbMol-v2, 4 runs (2 to 5 atoms): 10 to 21 s each on 4 vCPUs (AMD EPYC).", "PBE0-D3(BJ) relaxations and vibrations, in the DFT code, 4 runs (2 to 5 atoms): 7 to 791 s each on 4 vCPUs (AMD EPYC).", "single points in four functionals, with PBE0's charges and bond orders, in the DFT code, 4 runs (2 to 5 atoms): 8 to 138 s each on 4 vCPUs (AMD EPYC).", "PBE0 single points without and with spin–orbit coupling, in the DFT code, 5 runs (2 to 7 atoms): 3 to 27 s each on 4 vCPUs (AMD EPYC).", "CCSD(T) in a triple-zeta basis, and MP2 in a quadruple-zeta one, in the DFT code, 3 runs (4 to 7 atoms): 26 to 99 s each on 16 vCPUs (AMD EPYC).", "CCSD(T) in a triple-zeta basis, and MP2 in a quadruple-zeta one, in the DFT code, 2 runs (2 to 3 atoms): 3 s each on 4 vCPUs (AMD EPYC).", "search for the saddle point, with the learned potential OrbMol-v2 (7 atoms): 69 s on 4 vCPUs (AMD EPYC).", "PBE0-D3(BJ) saddle search and vibrations, in the DFT code (7 atoms): 613 s on 8 vCPUs (AMD EPYC).", "single points in four functionals, with PBE0's charges and bond orders, in the DFT code (7 atoms): 118 s on 8 vCPUs (AMD EPYC)."]}